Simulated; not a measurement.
{"formula": "Ce6PaO12", "space_group": "R-3", "property": "magnetic ordering temperature, exchange couplings and magnons", "method": {"name": "r²SCAN linear response, with a classical Monte Carlo", "program": "The DFT code and UppASD 6.0.2", "known_error": "Our tests had too few crystals with such spins to give its error, but a weak ferromagnet's temperature can be over ten times too high."}, "notes": ["These values belong to the calculated collinear order, which may well not be the real one, and another order would have others.", "The spins are turned slightly, with all the electrons free to relax, and the energy is mapped on E = −Σ J e·e over pairs of unit vectors, so a positive J favours parallel spins.", "The response is on a k-mesh of 325 points, with 202 empty bands and a smearing of 0.1 eV.", "The response leaves out the U with which the crystal was relaxed.", "The Curie–Weiss temperature is much rougher than an ordering temperature, and can have the wrong sign where couplings compete.", "The remaining notes are on the crystal's structure and ground state.", "Few compounds of Pa have been made, so a missing competing phase is likelier than usual.", "r²SCAN+U can choose the wrong magnetic order, or give one to a crystal that really has none."], "caution": "Some of these results are doubtful; see the notes after them.", "structure": {"cell": {"a": 10.377, "c": 9.755}, "sites": [["Ce", "18f", 0.0438, 0.2532, 0.6497], ["Pa", "3a", 0, 0, 0], ["O", "18f", 0.034, 0.2219, 0.3991], ["O", "18f", 0.0378, 0.2004, 0.8916]], "relaxed_in": "r²SCAN+U (U = 1 eV on Ce)", "starting_structure": "a calculated one from the Alexandria database"}, "values": {"curie_temperature_K": null}, "ground_state": {"method": "r²SCAN+U", "program": "dft", "energy_above_hull_meV_per_atom": 0, "magnetic_order": "ferromagnetic", "kind_of_order_is_decided_in_this_method": false}, "notes_on_the_results": {"notes": ["Because of the f moments of Ce, none of the figures below is given as a value.", "An oxide or a halide without a gap is often a false metal, whose couplings can be far from the real crystal's.", "In this calculation it is a metal. Its spins are Ce 0.83 μB, with what they induce around them. Spin–orbit coupling is left out, and the functional describes the f moments of Ce badly, so what follows may be far from the truth.", "The chief couplings in meV, each with the first atom's number of such neighbours: Ce–Ce +0.69 (4 at 3.80 Å), +0.52 (3 at 3.82 Å), +0.28 (3 at 4.22 Å), −0.10 (1 at 5.67 Å), +0.03 (4 at 5.67 Å), +0.01 (10 at 6.82 Å).", "All of one atom's couplings add up to: Ce +5.42 meV. The model fades them out between 7 and 14 Å, and each sum is of the faded ones, though the chief couplings are given whole.", "In the model this order is stable against every small turn, so no spiral, canting or other order lies lower.", "In a classical Monte Carlo (UppASD) it orders at 16 K, against 21 K in mean field. Moments this small change their size as they turn, which the model leaves out, so the temperatures may be wrong by a factor of two or more. The Curie–Weiss temperature is +21 K.", "Magnons, by UppASD's linear spin-wave theory without anisotropy: their band is 18 meV wide, and the stiffness D of ħω = Dq² is 35 meV Å². That is an exchange stiffness A of 0.23 pJ/m. The higher magnons would be broadened by the electrons' spin flips. The model holds these small moments at a fixed size, so its magnons may be far off.", "The remaining notes are on the crystal's structure and ground state.", "One compound that might be among its lowest competing phases, Ce₁₆O₂₇ (from the Materials Project, space group P1, with 86 atoms in its primitive cell), went uncalculated, so the energy above the hull may be too low.", "The magnetic order is undecided, since the lowest states are too close to rank with confidence.", "The ground state's Fermi level lies less than 0.1 eV below a gap of about 1.1 eV, with 1 hole between them for every 19 atoms.", "The crystal comes out as a metal with its U, which suits insulators: a U favours moments, and an order of charges or orbitals that would open a gap can be missed."]}, "run_times": {"this_property": ["r²SCAN single point (19 atoms, 54 k-points, spin-polarised, light settings): 56 s on 4 vCPUs (Intel Xeon).", "r²SCAN single point with exchange couplings (19 atoms, 325 k-points, spin-polarised): 47 min on 32 vCPUs (Intel Xeon).", "UppASD, classical Heisenberg Monte Carlo temperature scan with the model's ground state and spin waves (6 spins and 666 couplings per cell, supercells of some thousands of spins): 28 s on 16 vCPUs (AMD EPYC).", "Together these used 25 vCPU-hours."]}}